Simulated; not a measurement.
{"formula": "Ti4Ge3Si", "space_group": "P2_1/m", "property": "vacancy", "of": {"defect": "Si vacancy", "charge": 0}, "method": {"name": "r²SCAN supercell, relaxed in a fixed cell", "program": "dft", "known_error": "In 25 pure metals the vacancy's energy was 0.3 eV from the measured one on average and up to 1.1 eV off; no alloy or metallic compound was checked, and of magnetic compounds only two oxides, whose O vacancies were 0.3 and 0.9 eV too high."}, "notes": ["It is in a supercell of 96 atoms that repeats every 10.2 Å.", "In the compound the chemical potential of Si is at most its element's, and wherever it is lower, the vacancy costs less by as much."], "structure": {"cell": {"a": 5.078, "b": 3.701, "c": 13.306, "beta": 90.22}, "sites": [["Ti", "2e", 0.1244, 0.25, 0.3367], ["Ti", "2e", 0.1334, 0.25, 0.8349], ["Ti", "2e", 0.3629, 0.25, 0.5926], ["Ti", "2e", 0.3672, 0.25, 0.0892], ["Ge", "2e", 0.6518, 0.25, 0.7735], ["Ge", "2e", 0.8376, 0.25, 0.5248], ["Ge", "2e", 0.8414, 0.25, 0.0261], ["Si", "2e", 0.6491, 0.25, 0.2731]], "relaxed_in": "r²SCAN", "starting_structure": "an ordered model of a disordered alloy, made by putting other elements into a structure from the Materials Project or the Crystallography Open Database and relaxing it with the learned potential PET-OMat"}, "values": {"formation_energy_with_its_atom_put_in_its_element_eV": 2.4, "the_same_with_no_atom_moved_eV": 2.68, "element_as": "Si (space group Fd-3m)", "change_of_net_moment_muB": 0.0}, "ground_state": {"method": "r²SCAN", "program": "dft", "energy_above_hull_meV_per_atom": 32, "magnetic_order": "none"}, "notes_on_the_results": {"notes": ["Relaxing moves the nearest atoms: 2 Ge by 0.19 Å inwards on average; 7 Ti by 0.03 Å outwards on average.", "A learned potential (PET-OMat) gave DFT its first guess, and found no other low minimum by pushing the atoms around this vacancy."]}, "run_times": {"this_property": ["The learned potential PET-OMat, relaxations of a supercell with a vacancy (95 atoms, 1 defect position): 41 s on 16 vCPUs (AMD EPYC).", "r²SCAN relaxation in a fixed cell, 2 runs (12 k-points, 4 steps): 5 s (96 atoms) and 5 s (95 atoms) on one H100 GPU.", "r²SCAN single point, 2 runs (95 atoms): 8 s (12 k-points, spin-polarised) and 10 s (96 k-points) on one H100 GPU.", "r²SCAN single point, 3 runs: from 23 s (16 atoms, 576 k-points) to 4.2 min (95 atoms, 12 k-points, spin-polarised) on 16 vCPUs (AMD EPYC), summing to 6.0 min.", "r²SCAN single point (16 atoms, 72 k-points): 18 s on 4 vCPUs (Intel Xeon 6975P-C).", "Together these used 1.8 vCPU-hours and 29 s of an H100.", "Its runs, timed or not, include those on the perfect crystal, but not any shared ones behind its element's energy."]}}